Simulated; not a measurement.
{"formula": "Ta3MoGa2C2", "space_group": "P3m1", "property": "Bader charges", "method": {"name": "r²SCAN, with Bader's analysis of the density", "program": "our DFT code", "known_error": "In our tests on over 100 crystals, our DFT code's and VASP's mean charges of an element differed by 0.01 e in the median, and by about 0.3 e at most, in perchlorates, where our DFT code's match a calculation with all the electrons."}, "notes": ["Sites are numbered by element in the order of the structure's list, and are given only where an element's atoms differ by 0.05 e or more.", "A Bader charge is not an oxidation state: in a salt it's usually smaller, and in an alloy it also counts how the atoms share the space.", "Our own script averages the atoms' charges, and gives any maximum of the density on a bond between two like atoms of a non-metal or metalloid to those atoms.", "Electrons between the atoms, as in an electride, count as an atom's unless the density has a maximum there.", "The values leave out spin–orbit coupling."], "structure": {"cell": {"a": 3.112, "c": 13.3}, "sites": [["Ta", "1a", 0, 0, 0], ["Ta", "1a", 0, 0, 0.3227], ["Ta", "1b", "1/3", "2/3", 0.5072], ["Mo", "1b", "1/3", "2/3", 0.8236], ["Ga", "1a", 0, 0, 0.6692], ["Ga", "1b", "1/3", "2/3", 0.1615], ["C", "1c", "2/3", "1/3", 0.415], ["C", "1c", "2/3", "1/3", 0.9081]], "relaxed_in": "r²SCAN", "starting_structure": "a calculated one from the Open Quantum Materials Database"}, "values": {"mean_charges_e": {"Ta": 1.35, "Mo": 0.88, "Ga": -0.58, "C": -1.88}, "charges_of_unlike_sites_e": {"Ga1": -0.49, "Ga2": -0.68, "C1": -2.01, "C2": -1.74}, "mean_basin_volumes_Å3": {"Ta": 13.7, "Mo": 13.9, "Ga": 17.9, "C": 10.5}}, "ground_state": {"method": "r²SCAN", "program": "our DFT code", "energy_above_hull_meV_per_atom": 63, "magnetic_order": "none"}, "run_times": {"this_property": ["Our DFT code, r²SCAN single point with Bader charges (8 atoms, 972 k-points): 36 s on 4 vCPUs (Intel Xeon)."]}}